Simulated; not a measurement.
{"material": "amorphous SiO₂/largely crystalline HfO₂ with an oxide layer of 50% Mo and 50% Ta", "family": "dipole layers between amorphous silica and largely crystalline hafnia", "design": {"dopant": "Mo", "codopant": "Ta", "share": 50}, "added_cations_1e14_per_cm2": {"Mo": 3.63, "Ta": 3.63}, "method": "Learned potentials made this structure. NEP89 quenched the two films, and PET-MAD relaxed them, and then, with every mass set to 25 u, melted the middle of the stack at 5000 K, held it at 3200 K for 4.5 ps, cooled it to 1400 K in 9 ps and then to 100 K, and relaxed it. r²SCAN at 500 eV (PAW, Γ point, dipole correction) then relaxed it for up to 12 steps, towards 0.12 eV/Å. Atoms tagged 0 stayed where the potentials put them, and those tagged 2 moved as one body. The undoped stacks' and crystalline oxides' values were calculated beforehand in the DFT code, with the same PAW files. A threshold shift is the vacuum step of a blank, which is the same stack with a layer of HfO₂, less this stack's.", "check_against_measurements": "This method missed its check: for six elements, differences between mean shifts were 0.32 V off, where 0.25 was allowed and predicting no change gives 0.44. That supports a large change's direction, and not its size. The other quantities are unchecked. No measured shift was compared for Mo.", "limits": "There is no silicon channel, gate metal or fixed charge, and the layer was put at the interface by hand. The potentials have no explicit long-range electrostatics. PET-MAD's energies favour large dipoles more than r²SCAN's do, so it probably exaggerates differences between layers. The slab's free faces can set its gap. The melt's height is fixed by an assumed volume for each oxide, which the added thickness mostly repeats.", "note": "This is one small glass. Its step scatters from glass to glass by 0.6 to 1.2 V, depending on the layer, so only the mean of many is a prediction. A state's shares are as the DFT code divides it among the atoms, and another division would give other shares.", "zero_of_the_shifts": "The blank only adds HfO₂ to HfO₂, which should shift nothing, yet its vacuum step lies 0.26 ± 0.05 V from that of the stack with no layer, for an unknown cause. So the zero of these shifts is unsure by about that much, and those from the blank were mostly more negative than the measured ones.", "threshold_shift_of_all_cells_V": {"mean": -0.344, "standard_error": 0.074, "cells": 125, "mean_from_the_stack_with_no_layer": -0.078}, "r2SCAN": {"vacuum_step_hafnia_less_silica_eV": -1.693, "slab_gap_eV": 2.559, "highest_filled_state_shares": {"O": 0.96, "Si": 0.0, "Hf": 0.04, "Ta": 0.01, "Mo": 0.0}, "lowest_empty_state_shares": {"O": 0.37, "Si": 0.02, "Hf": 0.0, "Ta": 0.03, "Mo": 0.57}, "threshold_shift_V": -0.165, "largest_force_left_eV_per_angstrom": 1.688, "dopants": {"Mo": {"effective_coordination_number": 4.03, "oxygen_bond_angstrom": 1.793, "share_of_its_oxygens_on_Si": 0.29, "share_of_its_oxygens_on_Hf": 0.29}, "Ta": {"effective_coordination_number": 4.77, "oxygen_bond_angstrom": 1.938, "share_of_its_oxygens_on_Si": 0.0, "share_of_its_oxygens_on_Hf": 0.81}}, "Si_O_Si_bridges": 45, "oxygens_on_one_Si": 6, "O_O_bonds": 0}, "structure_from_the_learned_potentials": {"cell_angstrom": [10.5, 10.5, 30.0], "elements": "O O Si O Si O O O O O Si Si O O O O O O O Si O O Si O O O O O Si O O O O Si O Si O Si O O Si O O O Si O O O Si O Si Si Si Si Si O O O O O O O O O Si Si Si Si O Si O Si Hf O O O Hf Hf O O O O O O Hf Hf O O O O O O O O O O O O O O O Hf Hf O O Hf Hf O O Hf Hf O O O Hf O O Hf Hf Hf O Hf O O O O O Hf O O Hf Hf O Hf O O O O Hf Hf O O Hf Hf O O Ta O O O O O Ta O O O O Mo O O O Mo Mo O O O O Ta O O O Mo Ta O", "tags": "000100110111100000111011001101010000010101100100101111111100111110000000112212212121222121111221222222112111122221221122112121122211211112121112111111111111111111111111111111", "positions_angstrom": [[3.497, 2.172, 6.129], [4.709, 10.22, 8.456], [0.591, 2.062, 8.491], [7.438, 2.569, 9.35], [2.102, 1.363, 6.139], [1.678, 7.81, 5.031], [0.797, 2.357, 10.037], [2.85, 3.097, 11.454], [9.574, 1.588, 8.147], [8.937, 0.532, 10.283], [6.678, 3.989, 9.645], [8.739, 5.616, 11.42], [5.29, 3.712, 10.488], [1.025, 2.388, 5.473], [9.637, 4.157, 6.222], [4.038, 8.484, 5.683], [7.383, 0.137, 8.098], [5.687, 0.768, 6.289], [4.51, 7.401, 10.899], [3.876, 4.325, 11.024], [9.825, 6.112, 10.295], [10.448, 8.305, 8.764], [4.557, 0.99, 9.442], [7.5, 4.983, 10.598], [1.365, 6.654, 7.411], [8.922, 6.267, 7.842], [8.219, 8.109, 9.897], [2.299, 7.738, 9.673], [2.509, 8.99, 5.789], [9.579, 9.387, 12.016], [2.26, 10.498, 5.264], [3.08, 0.972, 10.059], [4.19, 7.248, 8.06], [8.236, 1.189, 8.966], [9.948, 6.637, 5.496], [6.011, 10.142, 7.43], [7.526, 5.428, 5.802], [3.681, 6.903, 9.576], [5.747, 3.474, 6.204], [4.835, 10.138, 13.121], [4.978, 2.168, 6.743], [9.379, 4.807, 19.199], [9.248, 4.384, 12.332], [4.911, 2.234, 8.386], [9.001, 5.64, 6.35], [3.143, 1.2, 17.94], [5.216, 6.1, 6.164], [1.629, 1.094, 7.687], [9.562, 3.104, 13.245], [0.963, 3.523, 7.851], [4.04, 6.934, 12.418], [9.335, 7.172, 9.14], [6.021, 0.14, 12.12], [2.001, 1.776, 10.944], [8.284, 8.479, 11.507], [3.398, 5.304, 9.79], [0.109, 6.408, 13.486], [0.57, 8.42, 15.246], [6.573, 4.87, 8.256], [2.074, 9.091, 7.342], [6.692, 1.429, 12.919], [7.0, 9.392, 11.893], [6.605, 4.699, 18.923], [0.383, 3.189, 14.103], [9.917, 0.443, 11.607], [6.244, 4.941, 6.649], [4.938, 7.596, 6.691], [1.471, 7.997, 8.337], [6.199, 8.6, 6.964], [1.042, 6.544, 5.812], [1.518, 5.007, 5.529], [0.704, 3.779, 6.248], [10.215, 8.606, 20.889], [3.105, 9.577, 19.241], [6.415, 6.365, 23.154], [9.915, 3.842, 22.964], [6.348, 3.898, 20.893], [8.164, 5.25, 23.446], [8.16, 9.129, 24.9], [8.115, 10.33, 21.18], [6.415, 3.841, 22.962], [7.891, 2.589, 20.519], [2.914, 6.364, 23.155], [2.482, 6.77, 17.816], [4.664, 5.251, 23.446], [1.163, 0.002, 23.432], [8.168, 6.69, 24.966], [3.583, 3.82, 16.498], [9.914, 1.122, 23.146], [6.175, 10.137, 19.18], [8.207, 7.683, 21.167], [1.233, 10.106, 21.215], [4.614, 4.892, 21.343], [4.662, 9.13, 24.904], [4.664, 6.689, 24.969], [10.358, 1.9, 20.133], [6.411, 9.093, 22.95], [4.662, 3.876, 24.915], [9.914, 6.367, 23.144], [4.662, 1.434, 24.961], [9.914, 9.096, 22.948], [6.415, 7.84, 24.536], [9.813, 3.721, 20.766], [4.668, 10.282, 21.308], [2.914, 9.091, 22.95], [6.424, 8.831, 20.802], [8.629, 0.927, 19.547], [1.368, 7.514, 21.036], [0.082, 1.249, 17.694], [1.163, 5.25, 23.445], [9.914, 7.838, 24.531], [1.165, 3.876, 24.917], [1.164, 1.434, 24.963], [2.637, 1.75, 20.306], [2.914, 7.839, 24.537], [2.913, 1.117, 23.144], [4.983, 8.602, 17.06], [4.487, 0.831, 19.542], [9.914, 2.583, 24.544], [6.414, 2.583, 24.542], [1.294, 9.608, 17.462], [0.053, 2.341, 15.924], [8.163, 3.876, 24.918], [9.876, 7.304, 19.31], [2.912, 3.84, 22.961], [4.806, 7.702, 20.848], [0.668, 3.982, 16.995], [4.662, 0.001, 23.43], [1.159, 6.689, 24.966], [6.414, 1.117, 23.148], [6.946, 9.004, 17.432], [1.323, 0.567, 19.218], [8.164, 1.434, 24.964], [3.024, 8.555, 20.997], [10.041, 9.885, 19.308], [8.105, 5.104, 21.311], [1.082, 0.645, 11.719], [1.162, 9.129, 24.903], [2.992, 8.54, 17.317], [8.164, 0.004, 23.431], [9.385, 1.705, 12.463], [8.275, 2.702, 17.69], [2.981, 3.69, 20.778], [2.914, 2.583, 24.54], [8.261, 6.99, 12.195], [1.946, 1.756, 15.582], [2.241, 4.926, 17.23], [5.533, 2.095, 17.692], [5.028, 7.573, 13.558], [6.545, 9.182, 15.252], [7.029, 7.594, 18.908], [3.23, 8.348, 15.268], [8.373, 6.392, 19.674], [8.189, 0.111, 17.678], [5.016, 2.424, 14.812], [4.249, 0.157, 15.591], [2.733, 4.383, 18.969], [6.571, 2.869, 14.081], [8.438, 2.932, 14.507], [9.813, 0.47, 15.391], [5.022, 2.544, 20.37], [4.863, 9.102, 14.734], [6.722, 3.441, 17.571], [4.022, 5.294, 12.327], [6.332, 4.205, 13.126], [2.55, 7.446, 12.819], [6.626, 4.068, 15.95], [3.623, 1.882, 16.237], [1.98, 5.859, 15.405], [5.557, 0.771, 10.703], [1.146, 4.472, 21.265], [1.366, 7.152, 14.311], [9.952, 9.84, 16.834], [8.747, 8.379, 16.756]]}, "structure_after_r2SCAN": {"cell_angstrom": [10.5, 10.5, 30.0], "elements": "O O Si O Si O O O O O Si Si O O O O O O O Si O O Si O O O O O Si O O O O Si O Si O Si O O Si O O O Si O O O Si O Si Si Si Si Si O O O O O O O O O Si Si Si Si O Si O Si Hf O O O Hf Hf O O O O O O Hf Hf O O O O O O O O O O O O O O O Hf Hf O O Hf Hf O O Hf Hf O O O Hf O O Hf Hf Hf O Hf O O O O O Hf O O Hf Hf O Hf O O O O Hf Hf O O Hf Hf O O Ta O O O O O Ta O O O O Mo O O O Mo Mo O O O O Ta O O O Mo Ta O", "tags": "000100110111100000111011001101010000010101100100101111111100111110000000112212212121222121111221222222112111122221221122112121122211211112121112111111111111111111111111111111", "positions_angstrom": [[3.497, 2.172, 6.129], [4.709, 10.22, 8.456], [0.591, 2.062, 8.491], [7.43, 2.56, 9.333], [2.102, 1.363, 6.139], [1.678, 7.81, 5.031], [0.819, 2.347, 10.033], [2.873, 3.093, 11.432], [9.574, 1.588, 8.147], [8.946, 0.548, 10.294], [6.714, 3.995, 9.642], [8.88, 5.556, 11.402], [5.326, 3.736, 10.482], [1.025, 2.388, 5.473], [9.637, 4.157, 6.222], [4.038, 8.484, 5.683], [7.383, 0.137, 8.098], [5.687, 0.768, 6.289], [4.504, 7.387, 10.9], [3.891, 4.317, 11.0], [9.926, 6.083, 10.251], [10.448, 8.305, 8.764], [4.574, 0.985, 9.433], [7.632, 4.92, 10.587], [1.365, 6.654, 7.411], [8.922, 6.267, 7.842], [8.241, 8.044, 9.925], [2.295, 7.726, 9.675], [2.509, 8.99, 5.789], [9.675, 9.358, 11.972], [2.26, 10.498, 5.264], [3.108, 0.965, 10.064], [4.19, 7.248, 8.06], [8.236, 1.189, 8.966], [9.948, 6.637, 5.496], [6.011, 10.142, 7.43], [7.526, 5.428, 5.802], [3.677, 6.895, 9.57], [5.747, 3.474, 6.204], [4.952, 9.994, 13.061], [4.978, 2.168, 6.743], [9.756, 4.113, 19.241], [9.488, 4.362, 12.309], [4.911, 2.234, 8.386], [9.001, 5.64, 6.35], [3.738, 0.714, 17.886], [5.216, 6.1, 6.164], [1.629, 1.094, 7.687], [9.606, 3.064, 13.291], [0.963, 3.523, 7.851], [4.126, 6.886, 12.423], [9.362, 7.15, 9.135], [6.094, 0.1, 12.07], [2.026, 1.769, 10.934], [8.384, 8.432, 11.521], [3.409, 5.295, 9.774], [0.439, 6.019, 14.008], [0.722, 8.525, 15.084], [6.573, 4.87, 8.256], [2.074, 9.091, 7.342], [6.665, 1.467, 12.797], [7.115, 9.368, 11.901], [7.094, 4.244, 18.935], [0.34, 3.037, 14.298], [9.956, 0.433, 11.596], [6.244, 4.941, 6.649], [4.938, 7.596, 6.691], [1.471, 7.997, 8.337], [6.199, 8.6, 6.964], [1.042, 6.544, 5.812], [1.518, 5.007, 5.529], [0.704, 3.779, 6.248], [10.503, 7.836, 20.848], [3.348, 8.977, 19.232], [6.72, 5.48, 23.147], [10.22, 2.957, 22.957], [6.665, 3.197, 20.826], [8.47, 4.364, 23.439], [8.466, 8.244, 24.893], [8.407, 9.449, 21.285], [6.72, 2.955, 22.955], [8.134, 1.881, 20.364], [3.22, 5.479, 23.148], [3.137, 6.359, 18.528], [4.969, 4.365, 23.439], [1.468, -0.883, 23.425], [8.473, 5.805, 24.959], [3.958, 3.636, 16.728], [10.219, 0.236, 23.139], [6.663, 9.617, 19.295], [8.482, 6.849, 21.17], [1.523, 9.292, 21.215], [4.928, 4.111, 21.351], [4.967, 8.244, 24.897], [4.97, 5.804, 24.962], [10.559, 1.103, 20.23], [6.717, 8.208, 22.943], [4.968, 2.991, 24.908], [10.22, 5.482, 23.137], [4.968, 0.549, 24.954], [10.22, 8.211, 22.941], [6.72, 6.954, 24.529], [10.128, 2.967, 20.775], [4.96, 9.451, 21.298], [3.22, 8.205, 22.943], [6.708, 8.042, 20.786], [8.78, 0.108, 19.699], [1.615, 6.724, 21.038], [0.562, 0.819, 17.718], [1.468, 4.365, 23.438], [10.22, 6.952, 24.524], [1.47, 2.991, 24.91], [1.469, 0.548, 24.956], [2.924, 0.982, 20.332], [3.22, 6.954, 24.53], [3.219, 0.232, 23.137], [5.214, 8.438, 17.207], [4.778, 0.067, 19.588], [10.22, 1.698, 24.537], [6.719, 1.697, 24.535], [1.558, 9.042, 17.453], [0.409, 2.144, 16.109], [8.468, 2.99, 24.911], [10.146, 6.618, 19.215], [3.218, 2.955, 22.954], [5.108, 6.922, 20.794], [1.104, 3.85, 17.046], [4.968, -0.884, 23.423], [1.465, 5.804, 24.959], [6.719, 0.232, 23.141], [7.271, 8.596, 17.412], [1.556, -0.123, 19.268], [8.469, 0.549, 24.957], [3.291, 7.722, 20.896], [10.286, 9.218, 19.304], [8.422, 4.297, 21.313], [1.121, 0.635, 11.704], [1.468, 8.243, 24.896], [3.28, 7.956, 17.337], [8.469, -0.882, 23.424], [9.449, 1.674, 12.489], [8.907, 2.714, 16.952], [3.314, 2.89, 20.845], [3.219, 1.698, 24.533], [8.472, 6.937, 12.219], [2.331, 1.552, 15.637], [2.661, 4.688, 17.579], [6.269, 1.812, 17.451], [5.161, 7.465, 13.525], [6.809, 8.726, 15.267], [7.414, 7.079, 18.843], [3.481, 8.493, 15.267], [8.657, 5.678, 19.638], [8.497, -0.233, 17.678], [4.949, 2.556, 14.646], [4.98, 0.178, 15.508], [2.97, 3.763, 19.15], [6.503, 2.977, 13.871], [8.278, 3.018, 14.279], [10.039, 0.374, 15.433], [5.308, 1.851, 20.251], [5.134, 9.039, 14.702], [7.276, 3.223, 17.326], [4.011, 5.263, 12.317], [6.294, 4.337, 12.937], [2.634, 7.374, 12.937], [6.694, 4.051, 15.911], [4.006, 1.708, 16.276], [2.4, 6.356, 16.074], [5.597, 0.697, 10.656], [1.453, 3.668, 21.317], [1.617, 7.137, 14.516], [10.268, 9.571, 16.729], [9.097, 8.089, 16.666]]}, "run_times": ["melt and quench of 2 cells with the learned potential PET-MAD, 64 runs (174 atoms): 3,138 to 5,772 s each on 4 vCPUs (AMD EPYC, Intel Xeon).", "r²SCAN relaxation, 128 runs (174 atoms): 139 to 947 s each on 16 vCPUs (AMD EPYC, Intel Xeon).", "HSE06 single point, 4 runs (174 atoms): 534 to 1,585 s each on 16 vCPUs (AMD EPYC, Intel Xeon)."]}